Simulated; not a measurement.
{"formula": "BaGa2Ge2O8", "space_group": "P2_1/c", "property": "spin–orbit splittings at the band edges", "method": {"name": "r²SCAN with spin–orbit coupling", "program": "dft", "known_error": "In our tests on 11 semiconductors with no atom heavier than tellurium, r²SCAN's split-off energies were typically 5% under the measured ones (in Carrier and Wei, arXiv:cond-mat/0403409), while its gaps are usually too narrow, and its spin splittings have had only one test against measurement (Sakano et al., arXiv:1205.3005)."}, "notes": ["The bands, and so the gap, were made self-consistent with spin–orbit coupling, with no atom moved.", "The crystal has an inversion, which with time reversal keeps every level twofold, so no band's spins are split.", "The remaining notes are on the crystal's structure and ground state.", "The gap in r²SCAN is typically 20 to 30% too narrow, by our tests."], "values": {"r²SCAN_gap_without_the_coupling_eV": 4.12, "r²SCAN_gap_with_the_coupling_eV": 4.12, "valence_top_at": "Γ", "conduction_bottom_at": "Γ", "valence_spin_splitting_meV": 0, "valence_spin_splitting_coefficient_α_eV_Å": 0, "conduction_spin_splitting_meV": 0, "conduction_spin_splitting_coefficient_α_eV_Å": 0}, "structure": {"cell": {"a": 8.794, "b": 9.954, "c": 9.372, "beta": 90.32}, "sites": [["Ba", "4e", 0.2499, 0.0879, 0.1087], ["Ga", "4e", 0.0712, 0.6919, 0.0615], ["Ga", "4e", 0.4328, 0.0798, 0.7288], ["Ge", "4e", 0.0628, 0.0835, 0.7355], ["Ge", "4e", 0.4386, 0.6961, 0.065], ["O", "4e", 0.006, 0.0771, 0.3027], ["O", "4e", 0.0587, 0.6336, 0.6257], ["O", "4e", 0.0629, 0.1916, 0.5898], ["O", "4e", 0.2447, 0.0879, 0.8137], ["O", "4e", 0.2609, 0.6433, 0.0065], ["O", "4e", 0.4297, 0.1906, 0.5746], ["O", "4e", 0.4411, 0.6363, 0.624], ["O", "4e", 0.4928, 0.0896, 0.2992]], "relaxed_in": "r²SCAN", "starting_structure": "a measured one from the Crystallography Open Database"}, "ground_state": {"method": "r²SCAN", "program": "dft", "energy_above_hull_meV_per_atom": 0, "magnetic_order": "none"}, "notes_on_the_results": {"notes": ["Without the coupling, neither edge is a threefold level that lies clear of the other bands, so no split-off energy is given.", "The remaining notes are on the crystal's structure and ground state.", "An estimate puts this formula's other structure higher. It rests on a stored DFT result in the DFT code's r²SCAN+rVV10, shifted by a fit to the scale of the DFT code's r²SCAN. Only the shift depends on a structure that a learned potential relaxed."]}, "run_times": {"this_property": ["r²SCAN+SOC single point with band energies (52 atoms, 16 k-points, with a search for the band edges over many further k-points): 88 s on 16 vCPUs (AMD EPYC)."]}}